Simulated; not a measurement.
{"material": "amorphous SiO₂/largely crystalline HfO₂ with an oxide layer of 50% V and 50% Y", "family": "dipole layers between amorphous silica and largely crystalline hafnia", "design": {"dopant": "V", "codopant": "Y", "share": 50}, "added_cations_1e14_per_cm2": {"V": 3.63, "Y": 3.63}, "method": "Learned potentials made this structure. NEP89 quenched the two films, and PET-MAD relaxed them, and then, with every mass set to 25 u, melted the middle of the stack at 5000 K, held it at 3200 K for 4.5 ps, cooled it to 1400 K in 9 ps and then to 100 K, and relaxed it. r²SCAN at 500 eV (PAW, Γ point, dipole correction) then relaxed it for up to 12 steps, towards 0.12 eV/Å. Atoms tagged 0 stayed where the potentials put them, and those tagged 2 moved as one body. The undoped stacks' and crystalline oxides' values were calculated beforehand in the DFT code, with the same PAW files. A threshold shift is the vacuum step of a blank, which is the same stack with a layer of HfO₂, less this stack's.", "check_against_measurements": "This method missed its check: for six elements, differences between mean shifts were 0.32 V off, where 0.25 was allowed and predicting no change gives 0.44. That supports a large change's direction, and not its size. The other quantities are unchecked. No measured shift was compared for V. Measured with Y alone, in other stacks: −0.14 V for 0.1 nm of its oxide, and −0.22 V for 0.7 nm (Zheng et al., IEEE Transactions on Electron Devices, 2022).", "limits": "There is no silicon channel, gate metal or fixed charge, and the layer was put at the interface by hand. The potentials have no explicit long-range electrostatics. PET-MAD's energies favour large dipoles more than r²SCAN's do, so it probably exaggerates differences between layers. The slab's free faces can set its gap. The melt's height is fixed by an assumed volume for each oxide, which the added thickness mostly repeats.", "note": "This is one small glass. Its step scatters from glass to glass by 0.6 to 1.2 V, depending on the layer, so only the mean of many is a prediction. A state's shares are as the DFT code divides it among the atoms, and another division would give other shares.", "zero_of_the_shifts": "The blank only adds HfO₂ to HfO₂, which should shift nothing, yet its vacuum step lies 0.26 ± 0.05 V from that of the stack with no layer, for an unknown cause. So the zero of these shifts is unsure by about that much, and those from the blank were mostly more negative than the measured ones. This layer's mean shift is negative from the blank and positive from the stack with no layer, so the calculation doesn't show which way it moves a threshold.", "threshold_shift_of_all_cells_V": {"mean": -0.261, "standard_error": 0.068, "cells": 127, "mean_from_the_stack_with_no_layer": 0.007}, "r2SCAN": {"vacuum_step_hafnia_less_silica_eV": -0.383, "slab_gap_eV": 2.109, "highest_filled_state_shares": {"Si": 0.0, "O": 0.95, "Hf": 0.04, "V": 0.0, "Y": 0.0}, "lowest_empty_state_shares": {"Si": 0.0, "O": 0.25, "Hf": 0.02, "V": 0.71, "Y": 0.02}, "threshold_shift_V": -0.579, "largest_force_left_eV_per_angstrom": 0.068, "dopants": {"V": {"effective_coordination_number": 3.89, "oxygen_bond_angstrom": 1.719, "share_of_its_oxygens_on_Si": 0.12, "share_of_its_oxygens_on_Hf": 0.38}, "Y": {"effective_coordination_number": 4.79, "oxygen_bond_angstrom": 2.21, "share_of_its_oxygens_on_Si": 0.45, "share_of_its_oxygens_on_Hf": 0.25}}, "Si_O_Si_bridges": 44, "oxygens_on_one_Si": 8, "O_O_bonds": 0}, "structure_from_the_learned_potentials": {"cell_angstrom": [10.5, 10.5, 30.0], "elements": "Si O Si O O Si Si O Si O O O O Si O Si O O O O Si O Si O O Si Si Si O O O O Si O O Si O O O Si O O O Si O Si O O O O O O O Si Si O O O O O O O Si Si Si O Si O O Si O O Hf Hf Hf Hf Hf O O O Hf Hf O Hf Hf O O O O O O Hf O O O O O O Hf Hf O Hf O O O O O O Hf O O O Hf O Hf O Hf Hf O O O O O Hf O Hf O O O O O Hf Hf O Hf Hf O O O O O O O O O O V O V O O Y O O O O O Y O V Y V Y O O O O O", "tags": "111100101001000000000101111000010101001010100010101100110001111111110011222122222111221121121212111112121112121222121121221212121221122121112122111111111111111111111111", "positions_angstrom": [[7.535, 4.945, 9.184], [3.145, 1.53, 12.291], [9.798, 0.467, 13.785], [0.365, 7.421, 12.806], [0.617, 8.298, 5.951], [5.634, 7.336, 8.632], [3.867, 2.732, 11.451], [6.863, 6.361, 9.082], [9.922, 8.364, 11.889], [8.092, 10.269, 8.028], [0.619, 5.64, 6.087], [4.933, 7.863, 9.97], [3.835, 1.949, 5.461], [0.667, 4.243, 6.917], [4.625, 6.351, 7.806], [8.202, 0.136, 6.433], [4.425, 3.103, 7.703], [7.179, 9.641, 5.621], [0.771, 4.534, 8.516], [8.822, 2.155, 8.662], [4.677, 1.736, 8.541], [5.269, 3.22, 12.181], [8.435, 2.931, 7.295], [2.458, 8.713, 9.738], [7.862, 2.988, 12.379], [2.174, 5.441, 11.78], [3.732, 0.116, 12.894], [1.352, 7.004, 6.547], [7.817, 1.752, 6.31], [5.42, 7.312, 5.46], [9.778, 3.491, 6.595], [10.433, 8.454, 10.3], [3.579, 0.453, 6.104], [10.066, 3.251, 10.749], [2.006, 3.444, 6.484], [3.571, 8.185, 10.758], [9.753, 10.49, 5.953], [1.272, 7.04, 8.181], [3.112, 6.843, 11.657], [5.799, 8.831, 6.026], [3.867, 9.355, 11.811], [2.869, 7.014, 5.999], [0.382, 0.714, 15.016], [7.788, 0.97, 9.076], [6.238, 1.427, 8.865], [0.658, 9.84, 6.449], [6.769, 4.028, 10.261], [2.009, 0.063, 5.894], [0.914, 5.576, 10.772], [0.725, 9.852, 8.058], [8.321, 1.008, 10.676], [5.192, 0.392, 13.449], [3.978, 0.544, 7.682], [3.627, 3.347, 6.307], [7.35, 6.993, 12.918], [9.995, 9.802, 12.657], [5.976, 8.555, 7.619], [4.214, 4.76, 5.708], [7.401, 4.099, 7.818], [8.435, 7.693, 11.905], [10.071, 1.833, 12.809], [4.048, 2.04, 9.997], [6.669, 3.989, 11.868], [10.465, 4.61, 9.91], [9.066, 2.224, 11.544], [2.987, 4.091, 11.332], [1.011, 8.495, 9.06], [6.982, 5.449, 12.453], [4.566, 9.791, 5.543], [4.319, 6.324, 6.203], [8.324, 0.58, 14.329], [9.048, 5.296, 9.591], [6.841, 4.357, 23.008], [9.429, 2.604, 24.107], [4.178, 9.606, 24.1], [9.642, 4.856, 17.506], [9.431, 9.604, 24.104], [8.282, 0.857, 24.532], [5.432, 6.105, 22.524], [2.71, 6.106, 22.72], [1.595, 4.357, 23.011], [2.639, 4.242, 18.539], [3.471, 4.695, 16.848], [2.755, 0.858, 18.997], [9.428, 6.103, 24.106], [5.472, 4.36, 24.483], [9.428, 3.626, 19.044], [6.137, 4.295, 20.847], [0.222, 7.859, 24.473], [6.741, 7.852, 20.918], [6.483, 7.74, 16.569], [1.595, 7.857, 23.003], [6.582, 9.348, 18.727], [8.28, 4.357, 24.535], [4.15, 0.693, 20.5], [0.221, 4.352, 24.481], [2.341, 0.908, 16.905], [1.111, 10.089, 18.603], [5.225, 9.487, 20.409], [0.338, 1.458, 17.017], [6.684, 0.718, 20.9], [6.844, 7.852, 23.005], [2.188, 7.279, 15.046], [2.708, 2.609, 22.723], [10.416, 3.302, 16.382], [1.286, 2.47, 18.685], [2.803, 9.853, 13.965], [0.183, 2.599, 22.525], [5.51, 2.426, 20.283], [7.962, 6.103, 22.713], [9.185, 6.261, 19.852], [5.429, 2.615, 22.524], [6.845, 0.857, 23.005], [2.708, 9.607, 22.712], [0.189, 9.757, 20.341], [5.471, 0.858, 24.472], [5.162, 6.163, 20.414], [7.889, 0.548, 19.068], [8.282, 7.85, 24.532], [1.216, 4.292, 20.87], [7.957, 2.608, 22.718], [3.031, 7.86, 24.53], [9.389, 1.01, 20.383], [4.178, 2.608, 24.11], [9.003, 9.155, 19.549], [1.592, 0.856, 23.006], [1.147, 7.954, 20.801], [3.031, 0.855, 24.531], [9.1, 0.794, 17.518], [0.18, 9.608, 22.519], [5.472, 7.857, 24.476], [7.793, 7.537, 19.184], [0.062, 2.626, 20.359], [3.031, 4.36, 24.54], [4.18, 6.107, 24.109], [0.535, 6.132, 20.325], [5.431, 9.602, 22.517], [7.731, 5.032, 16.458], [4.364, 5.527, 14.332], [6.269, 6.348, 18.823], [0.187, 6.102, 22.526], [4.134, 9.783, 18.364], [0.222, 0.852, 24.479], [7.954, 9.604, 22.723], [8.091, 6.875, 14.397], [6.678, 2.068, 18.758], [7.74, 6.685, 16.117], [5.432, 3.227, 15.355], [5.307, 9.282, 17.139], [10.5, 8.387, 15.318], [4.194, 8.672, 15.989], [1.983, 9.483, 15.878], [2.74, 3.206, 14.692], [1.451, 0.944, 20.808], [8.955, 7.015, 17.316], [5.917, 0.14, 16.461], [10.449, 5.59, 15.346], [0.712, 3.623, 14.303], [6.017, 7.813, 13.066], [4.036, 4.165, 15.278], [6.439, 1.403, 14.727], [0.584, 7.03, 14.563], [4.11, 7.664, 13.92], [3.845, 2.698, 19.06], [3.43, 5.416, 19.806], [1.596, 5.238, 13.245], [0.908, 5.484, 18.372], [4.142, 7.918, 20.558]]}, "structure_after_r2SCAN": {"cell_angstrom": [10.5, 10.5, 30.0], "elements": "Si O Si O O Si Si O Si O O O O Si O Si O O O O Si O Si O O Si Si Si O O O O Si O O Si O O O Si O O O Si O Si O O O O O O O Si Si O O O O O O O Si Si Si O Si O O Si O O Hf Hf Hf Hf Hf O O O Hf Hf O Hf Hf O O O O O O Hf O O O O O O Hf Hf O Hf O O O O O O Hf O O O Hf O Hf O Hf Hf O O O O O Hf O Hf O O O O O Hf Hf O Hf Hf O O O O O O O O O O V O V O O Y O O O O O Y O V Y V Y O O O O O", "tags": "111100101001000000000101111000010101001010100010101100110001111111110011222122222111221121121212111112121112121222121121221212121221122121112122111111111111111111111111", "positions_angstrom": [[7.501, 4.922, 9.198], [3.137, 1.391, 12.284], [9.767, 0.282, 13.687], [0.291, 7.235, 12.725], [0.617, 8.298, 5.951], [5.634, 7.336, 8.632], [3.862, 2.607, 11.463], [6.863, 6.361, 9.082], [9.878, 8.201, 11.809], [8.092, 10.269, 8.028], [0.619, 5.64, 6.087], [4.907, 7.834, 9.961], [3.835, 1.949, 5.461], [0.667, 4.243, 6.917], [4.625, 6.351, 7.806], [8.202, 0.136, 6.433], [4.425, 3.103, 7.703], [7.179, 9.641, 5.621], [0.771, 4.534, 8.516], [8.822, 2.155, 8.662], [4.677, 1.736, 8.541], [5.279, 3.078, 12.154], [8.435, 2.931, 7.295], [2.425, 8.686, 9.779], [7.922, 2.963, 12.273], [2.177, 5.319, 11.752], [3.739, -0.004, 12.94], [1.352, 7.004, 6.547], [7.817, 1.752, 6.31], [5.42, 7.312, 5.46], [9.778, 3.491, 6.595], [10.388, 8.356, 10.236], [3.579, 0.453, 6.104], [10.152, 3.143, 10.727], [2.006, 3.444, 6.484], [3.545, 8.112, 10.766], [9.753, 10.49, 5.953], [1.272, 7.04, 8.181], [3.107, 6.73, 11.623], [5.799, 8.831, 6.026], [3.881, 9.241, 11.842], [2.869, 7.014, 5.999], [0.35, 0.417, 14.912], [7.788, 0.97, 9.076], [6.238, 1.427, 8.865], [0.658, 9.84, 6.449], [6.68, 3.988, 10.214], [2.009, 0.063, 5.894], [0.928, 5.504, 10.747], [0.725, 9.852, 8.058], [8.342, 0.935, 10.647], [5.196, 0.321, 13.466], [3.978, 0.544, 7.682], [3.627, 3.347, 6.307], [7.347, 6.865, 12.852], [9.968, 9.635, 12.561], [5.976, 8.555, 7.619], [4.214, 4.76, 5.708], [7.401, 4.099, 7.818], [8.385, 7.554, 11.791], [10.079, 1.674, 12.756], [4.022, 1.958, 9.988], [6.649, 3.882, 11.822], [10.465, 4.536, 9.913], [9.105, 2.143, 11.503], [3.002, 3.979, 11.31], [1.002, 8.478, 9.051], [6.905, 5.348, 12.402], [4.566, 9.791, 5.543], [4.319, 6.324, 6.203], [8.289, 0.434, 14.198], [9.02, 5.193, 9.654], [6.762, 3.922, 22.824], [9.35, 2.169, 23.922], [4.099, 9.171, 23.915], [9.594, 4.488, 17.369], [9.352, 9.168, 23.92], [8.203, 0.422, 24.348], [5.353, 5.67, 22.339], [2.632, 5.671, 22.534], [1.516, 3.922, 22.826], [2.595, 3.86, 18.389], [3.529, 4.47, 16.792], [2.705, 0.499, 18.852], [9.349, 5.667, 23.921], [5.393, 3.924, 24.298], [9.378, 3.203, 18.862], [6.102, 3.862, 20.655], [0.143, 7.424, 24.288], [6.688, 7.41, 20.74], [6.45, 7.354, 16.38], [1.516, 7.422, 22.818], [6.513, 8.906, 18.566], [8.202, 3.922, 24.35], [4.094, 0.297, 20.349], [0.142, 3.917, 24.296], [2.313, 0.602, 16.776], [1.027, 9.716, 18.368], [5.151, 9.073, 20.248], [0.274, 1.107, 16.893], [6.636, 0.292, 20.701], [6.765, 7.417, 22.82], [2.14, 7.032, 14.86], [2.629, 2.174, 22.538], [10.406, 2.964, 16.248], [1.239, 2.09, 18.551], [2.842, 9.688, 14.002], [0.104, 2.164, 22.34], [5.463, 2.005, 20.086], [7.883, 5.668, 22.528], [9.128, 5.804, 19.645], [5.35, 2.18, 22.339], [6.766, 0.422, 22.82], [2.629, 9.172, 22.527], [0.132, 9.333, 20.134], [5.392, 0.423, 24.287], [5.119, 5.729, 20.23], [7.834, 0.116, 18.879], [8.203, 7.414, 24.348], [1.146, 3.867, 20.692], [7.878, 2.173, 22.533], [2.952, 7.425, 24.345], [9.336, 0.581, 20.175], [4.1, 2.173, 23.924], [8.947, 8.734, 19.342], [1.513, 0.421, 22.82], [1.071, 7.536, 20.597], [2.952, 0.42, 24.346], [9.006, 0.43, 17.31], [0.101, 9.173, 22.334], [5.393, 7.422, 24.291], [7.736, 7.106, 19.028], [-0.007, 2.208, 20.194], [2.952, 3.925, 24.355], [4.101, 5.672, 23.924], [0.469, 5.709, 20.163], [5.352, 9.167, 22.332], [7.748, 4.665, 16.229], [4.382, 5.346, 14.247], [6.214, 5.929, 18.621], [0.108, 5.667, 22.341], [4.06, 9.39, 18.238], [0.143, 0.417, 24.294], [7.875, 9.169, 22.538], [8.182, 6.663, 14.267], [6.592, 1.616, 18.535], [7.738, 6.336, 15.949], [5.479, 3.058, 15.278], [5.251, 8.857, 17.052], [10.465, 8.09, 15.299], [4.099, 8.224, 15.96], [1.947, 9.14, 15.87], [2.795, 3.028, 14.61], [1.384, 0.51, 20.619], [8.911, 6.656, 17.177], [5.836, -0.294, 16.349], [10.448, 5.294, 15.265], [0.753, 3.377, 14.221], [6.048, 7.719, 13.078], [4.081, 3.987, 15.208], [6.448, 1.172, 14.855], [0.525, 6.764, 14.467], [4.121, 7.482, 13.852], [3.802, 2.298, 18.873], [3.368, 4.975, 19.698], [1.563, 5.059, 13.19], [0.871, 5.094, 18.211], [4.1, 7.486, 20.354]]}, "run_times": ["melt and quench of 2 cells with the learned potential PET-MAD, 64 runs (168 atoms): 2,280 to 5,525 s each on 4 vCPUs (AMD EPYC, Intel Xeon).", "r²SCAN relaxation, 128 runs (168 atoms): 89 to 735 s each on 16 vCPUs (AMD EPYC, Intel Xeon).", "HSE06 single point, 4 runs (168 atoms): 454 to 712 s each on 16 vCPUs (AMD EPYC)."]}